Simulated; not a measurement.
{"material": "amorphous SiO₂/largely crystalline HfO₂ with an oxide layer of 50% Nb and 50% Zr, at 10.9×10¹⁴ cations/cm²", "family": "thinner and thicker dipole layers between amorphous silica and largely crystalline hafnia", "design": {"dopant": "Zr", "codopant": "Nb", "share": 50, "cations": 12}, "added_cations_1e14_per_cm2": {"Nb": 5.44, "Zr": 5.44}, "method": "Learned potentials made this structure. NEP89 quenched the two films, and PET-MAD relaxed them, and then, with every mass set to 25 u, melted the middle of the stack at 5000 K, held it at 3200 K for 4.5 ps, cooled it to 1400 K in 9 ps and then to 100 K, and relaxed it. r²SCAN at 500 eV (PAW, Γ point, dipole correction) then relaxed it for up to 12 steps, towards 0.12 eV/Å. Atoms tagged 0 stayed where the potentials put them, and those tagged 2 moved as one body. The undoped stacks' and crystalline oxides' values were calculated beforehand in the DFT code, with the same PAW files. A threshold shift is the vacuum step of a blank, which is the same stack with a layer of HfO₂, less this stack's. The blank's layer has as many cations as this one. What HSE06 adds to the blank is taken from a blank with eight. No cell was tested for whether bonds still join the silica to the hafnia.", "check_against_measurements": "At this dose the method failed its check. With La, Al and Y, mean shifts from the blank were 0.37 V off, where predicting no shift gives 0.29, though the three came out in the measured order. From the stack with no layer, which wasn't the check's zero, they were 0.20 V off. The measured values were interpolated or scaled from other doses, and the other elements and quantities are unchecked at this one. No measured shift was compared for Nb. No measured shift was compared for Zr.", "limits": "There is no silicon channel, gate metal or fixed charge, and the layer was put at the interface by hand. The potentials have no explicit long-range electrostatics. PET-MAD's energies favour large dipoles more than r²SCAN's do, so it probably exaggerates differences between layers. The slab's free faces can set its gap. The melt's height is fixed by an assumed volume for each oxide, which the added thickness mostly repeats.", "note": "This is one small glass. Its step scatters from glass to glass by 0.6 to 1.2 V, depending on the layer, so only the mean of many is a prediction. A state's shares are as the DFT code divides it among the atoms, and another division would give other shares.", "zero_of_the_shifts": "The blank only adds HfO₂ to HfO₂, which should shift nothing, yet its vacuum step lies 0.41 ± 0.05 V from that of the stack with no layer, for an unknown cause. So the zero of these shifts is unsure by about that much, and those from the blank were mostly more negative than the measured ones. This layer's mean shift is negative from the blank and positive from the stack with no layer, so the calculation doesn't show which way it moves a threshold.", "threshold_shift_of_all_cells_V": {"mean": -0.252, "standard_error": 0.07, "cells": 127, "mean_from_the_stack_with_no_layer": 0.148}, "r2SCAN": {"vacuum_step_hafnia_less_silica_eV": -1.6, "slab_gap_eV": 3.058, "highest_filled_state_shares": {"O": 0.95, "Si": 0.01, "Hf": 0.01, "Zr": 0.02, "Nb": 0.01}, "lowest_empty_state_shares": {"O": 0.34, "Si": 0.0, "Hf": 0.02, "Zr": 0.02, "Nb": 0.62}, "threshold_shift_V": 0.543, "largest_force_left_eV_per_angstrom": 0.074, "dopants": {"Nb": {"effective_coordination_number": 4.89, "oxygen_bond_angstrom": 1.928, "share_of_its_oxygens_on_Si": 0.18, "share_of_its_oxygens_on_Hf": 0.46}, "Zr": {"effective_coordination_number": 5.26, "oxygen_bond_angstrom": 2.087, "share_of_its_oxygens_on_Si": 0.27, "share_of_its_oxygens_on_Hf": 0.37}}, "Si_O_Si_bridges": 42, "oxygens_on_one_Si": 12, "O_O_bonds": 0}, "structure_from_the_learned_potentials": {"cell_angstrom": [10.5, 10.5, 31.0], "elements": "O Si O O Si O O O Si O O O Si Si O O Si O O Si Si Si O O O O O O O Si Si O O Si O Si Si O Si O O O O O O O Si O O Si O Si O Si O Si O O O Si O O O Si O O Si Si O O O O O O Hf O O Hf O Hf O Hf O O Hf O O O O O O Hf O O Hf Hf O O Hf O Hf O O O O O O Hf Hf Hf O Hf O Hf Hf O Hf O O O O Hf O O O Hf Hf O O Hf O O O Hf O O Hf O O O Hf O O O O Zr Nb O O Zr Zr O O Nb Zr O O O O O O O O O O Nb O Nb O O O O O O O Zr O Nb O O Nb O Zr", "tags": "111010011110011110000000011011011100110100001000111110100110100100001011222122221211212122112121111122112111112221121122112212211222121112221221111111111111111111111111111111111111111", "positions_angstrom": [[10.011, 7.323, 15.422], [10.227, 9.773, 11.819], [5.946, 6.114, 9.205], [5.727, 4.44, 7.394], [5.893, 8.307, 11.143], [9.86, 3.636, 5.995], [4.069, 10.345, 7.733], [10.23, 8.323, 12.545], [1.907, 0.85, 10.888], [6.836, 3.78, 9.706], [2.018, 3.976, 16.479], [3.89, 1.062, 5.391], [5.192, 7.603, 6.179], [5.743, 1.385, 14.073], [0.728, 4.739, 9.884], [3.166, 5.862, 9.29], [1.549, 6.053, 9.387], [2.062, 2.992, 5.743], [9.553, 6.292, 6.153], [6.739, 4.906, 8.552], [4.602, 10.347, 6.188], [10.162, 10.208, 6.62], [0.714, 2.523, 7.931], [4.682, 3.587, 5.306], [3.867, 2.398, 7.649], [9.8, 0.375, 12.912], [2.509, 1.501, 12.245], [0.279, 1.008, 5.823], [8.871, 2.24, 9.003], [8.433, 8.639, 9.495], [3.622, 2.554, 6.03], [1.299, 7.154, 10.59], [5.36, 1.675, 12.489], [8.555, 8.062, 15.696], [6.201, 0.14, 6.356], [4.479, 6.776, 9.022], [0.635, 7.061, 12.09], [0.556, 1.615, 10.37], [4.22, 1.172, 8.675], [2.973, 0.919, 9.713], [7.399, 4.626, 5.418], [4.439, 8.884, 5.481], [8.222, 4.952, 7.866], [5.248, 6.187, 5.384], [5.452, 1.385, 9.669], [1.017, 6.368, 7.86], [5.783, 4.693, 5.802], [9.318, 7.638, 8.488], [10.105, 5.83, 12.036], [10.402, 4.454, 11.261], [5.954, 9.916, 11.327], [6.02, 1.003, 11.167], [1.293, 9.924, 11.326], [8.778, 4.847, 6.319], [7.358, 7.906, 10.483], [7.301, 9.563, 6.858], [8.658, 9.953, 6.079], [0.855, 3.584, 12.198], [10.013, 8.965, 18.381], [10.303, 7.266, 7.244], [7.516, 1.604, 11.122], [10.142, 0.188, 8.175], [4.367, 7.405, 7.549], [8.029, 2.837, 10.233], [7.586, 9.566, 8.461], [0.325, 8.695, 6.59], [10.347, 1.604, 8.942], [0.586, 2.57, 6.315], [8.991, 3.751, 11.124], [6.732, 8.081, 6.456], [9.313, 9.589, 10.482], [4.641, 7.954, 10.143], [8.866, 9.371, 23.679], [5.366, 6.648, 23.878], [1.867, 8.122, 25.264], [0.533, 7.854, 21.833], [3.608, 1.726, 25.688], [0.113, 0.286, 24.158], [5.359, 4.118, 23.682], [0.113, 5.534, 24.165], [8.73, 2.73, 16.264], [5.368, 8.121, 25.269], [4.157, 6.692, 19.146], [4.137, 4.596, 17.549], [7.114, 0.284, 24.165], [3.321, 8.442, 14.856], [7.112, 1.724, 25.693], [7.13, 0.165, 22.132], [0.116, 9.417, 25.631], [1.864, 6.647, 23.876], [9.393, 6.802, 19.738], [8.844, 4.183, 21.369], [1.863, 1.398, 23.872], [4.575, 9.588, 19.619], [8.86, 2.87, 25.269], [1.75, 2.292, 21.514], [3.507, 10.258, 22.1], [3.488, 6.104, 21.818], [5.396, 9.826, 21.517], [1.702, 7.32, 16.79], [1.86, 2.87, 25.265], [7.119, 9.417, 25.641], [8.389, 7.48, 17.232], [7.568, 2.668, 21.714], [3.616, 6.978, 25.688], [6.676, 7.026, 19.112], [3.572, 2.503, 22.18], [5.459, 2.89, 21.746], [0.405, 0.309, 18.416], [1.722, 9.511, 21.493], [0.113, 1.723, 25.689], [3.614, 5.535, 24.163], [8.865, 6.648, 23.877], [3.994, 4.016, 15.507], [1.692, 6.261, 20.861], [8.863, 1.401, 23.876], [5.43, 6.208, 17.577], [8.568, 3.993, 19.406], [3.618, 9.42, 25.64], [0.117, 6.975, 25.692], [10.231, 2.681, 21.62], [8.868, 0.975, 21.36], [5.371, 9.368, 23.683], [5.364, 1.397, 23.879], [3.637, 2.293, 18.642], [8.867, 8.121, 25.266], [7.113, 5.533, 24.166], [10.448, 5.486, 21.926], [1.658, 0.689, 20.206], [3.613, 0.284, 24.162], [7.104, 4.166, 25.643], [1.87, 9.369, 23.678], [10.476, 1.102, 16.614], [5.36, 2.872, 25.268], [7.564, 5.764, 21.918], [0.124, 0.169, 22.106], [5.3, 6.35, 20.774], [8.855, 4.12, 23.685], [7.118, 6.974, 25.694], [1.861, 4.119, 23.682], [9.094, 7.362, 21.66], [0.106, 4.166, 25.639], [3.609, 4.169, 25.64], [6.028, 8.004, 21.511], [6.543, 2.38, 18.004], [5.245, 7.68, 14.566], [8.04, 8.478, 18.944], [8.774, 9.645, 15.569], [7.017, 9.93, 18.543], [9.192, 0.884, 14.778], [10.459, 6.714, 17.799], [4.871, 7.932, 16.874], [5.466, 1.271, 20.566], [0.235, 3.112, 16.548], [3.462, 8.639, 18.285], [2.054, 9.914, 17.538], [5.303, 2.674, 14.984], [1.375, 5.748, 18.93], [7.192, 7.669, 14.954], [1.166, 9.729, 14.894], [1.647, 6.898, 13.358], [5.559, 7.677, 12.603], [2.73, 1.838, 15.07], [4.928, 0.025, 14.498], [0.956, 2.623, 18.305], [1.866, 2.743, 13.518], [0.23, 2.675, 14.612], [2.595, 3.747, 18.52], [4.882, 5.819, 15.304], [7.341, 1.219, 14.249], [2.962, 4.187, 13.802], [2.14, 3.943, 20.421], [9.3, 0.964, 19.494], [2.191, 8.189, 20.024], [8.543, 9.052, 20.729], [5.377, 0.853, 18.59], [9.925, 4.776, 17.137], [7.871, 3.618, 17.71], [4.389, 10.454, 17.151], [6.969, 5.03, 17.035], [1.392, 7.931, 14.979], [5.477, 4.371, 20.53], [3.154, 10.46, 15.569]]}, "structure_after_r2SCAN": {"cell_angstrom": [10.5, 10.5, 31.0], "elements": "O Si O O Si O O O Si O O O Si Si O O Si O O Si Si Si O O O O O O O Si Si O O Si O Si Si O Si O O O O O O O Si O O Si O Si O Si O Si O O O Si O O O Si O O Si Si O O O O O O Hf O O Hf O Hf O Hf O O Hf O O O O O O Hf O O Hf Hf O O Hf O Hf O O O O O O Hf Hf Hf O Hf O Hf Hf O Hf O O O O Hf O O O Hf Hf O O Hf O O O Hf O O Hf O O O Hf O O O O Zr Nb O O Zr Zr O O Nb Zr O O O O O O O O O O Nb O Nb O O O O O O O Zr O Nb O O Nb O Zr", "tags": "111010011110011110000000011011011100110100001000111110100110100100001011222122221211212122112121111122112111112221121122112212211222121112221221111111111111111111111111111111111111111", "positions_angstrom": [[10.348, 7.228, 15.271], [10.319, 9.686, 11.755], [5.943, 6.112, 9.196], [5.727, 4.44, 7.394], [5.938, 8.29, 11.09], [9.86, 3.636, 5.995], [4.069, 10.345, 7.733], [10.328, 8.252, 12.507], [1.914, 0.78, 10.82], [6.899, 3.827, 9.752], [2.397, 3.866, 16.36], [3.89, 1.062, 5.391], [5.192, 7.603, 6.179], [6.024, 1.254, 14.035], [0.759, 4.697, 9.851], [3.188, 5.827, 9.264], [1.572, 6.013, 9.354], [2.062, 2.992, 5.743], [9.553, 6.292, 6.153], [6.739, 4.906, 8.552], [4.602, 10.347, 6.188], [10.162, 10.208, 6.62], [0.714, 2.523, 7.931], [4.682, 3.587, 5.306], [3.867, 2.398, 7.649], [10.012, 0.322, 12.844], [2.617, 1.349, 12.162], [0.279, 1.008, 5.823], [8.89, 2.279, 8.974], [8.444, 8.632, 9.476], [3.622, 2.554, 6.03], [1.318, 7.12, 10.534], [5.507, 1.62, 12.509], [8.899, 7.955, 15.576], [6.201, 0.14, 6.356], [4.479, 6.776, 9.022], [0.739, 6.999, 12.055], [0.552, 1.573, 10.375], [4.22, 1.172, 8.675], [2.936, 0.92, 9.631], [7.399, 4.626, 5.418], [4.439, 8.884, 5.481], [8.222, 4.952, 7.866], [5.248, 6.187, 5.384], [5.43, 1.413, 9.687], [1.017, 6.368, 7.86], [5.783, 4.693, 5.802], [9.318, 7.638, 8.488], [10.241, 5.742, 12.079], [10.527, 4.38, 11.272], [6.013, 9.896, 11.251], [6.083, 0.984, 11.13], [1.35, 9.822, 11.18], [8.778, 4.847, 6.319], [7.383, 7.855, 10.434], [7.301, 9.563, 6.858], [8.658, 9.953, 6.079], [1.089, 3.552, 12.137], [10.425, 8.779, 18.237], [10.303, 7.266, 7.244], [7.575, 1.577, 11.057], [10.142, 0.188, 8.175], [4.367, 7.405, 7.549], [8.087, 2.855, 10.239], [7.586, 9.566, 8.461], [0.325, 8.695, 6.59], [10.347, 1.604, 8.942], [0.586, 2.57, 6.315], [9.111, 3.665, 11.171], [6.732, 8.081, 6.456], [9.322, 9.55, 10.484], [4.643, 7.948, 10.145], [9.326, 9.151, 23.509], [5.827, 6.428, 23.708], [2.328, 7.903, 25.094], [0.973, 7.665, 21.678], [4.069, 1.507, 25.518], [0.574, 0.066, 23.988], [5.82, 3.899, 23.512], [0.574, 5.315, 23.995], [9.121, 2.548, 16.144], [5.829, 7.902, 25.099], [4.583, 6.5, 19.028], [4.542, 4.442, 17.393], [7.575, 0.064, 23.995], [3.629, 8.327, 14.833], [7.573, 1.504, 25.523], [7.578, -0.025, 21.969], [0.577, 9.198, 25.461], [2.325, 6.428, 23.706], [9.795, 6.614, 19.604], [9.306, 3.985, 21.213], [2.324, 1.179, 23.702], [4.987, 9.404, 19.458], [9.321, 2.651, 25.099], [2.216, 2.121, 21.337], [3.964, 10.052, 21.931], [3.952, 5.927, 21.68], [5.85, 9.632, 21.34], [2.042, 7.154, 16.673], [2.321, 2.65, 25.095], [7.58, 9.198, 25.471], [8.744, 7.329, 17.094], [8.022, 2.481, 21.57], [4.077, 6.758, 25.518], [7.098, 6.828, 18.982], [4.029, 2.301, 22.022], [5.92, 2.689, 21.583], [0.804, 0.131, 18.28], [2.174, 9.32, 21.327], [0.573, 1.503, 25.519], [4.075, 5.315, 23.993], [9.326, 6.429, 23.707], [4.346, 3.921, 15.359], [2.145, 6.071, 20.724], [9.324, 1.181, 23.706], [5.843, 6.052, 17.452], [8.994, 3.795, 19.261], [4.079, 9.2, 25.47], [0.578, 6.756, 25.522], [10.689, 2.486, 21.466], [9.316, 0.782, 21.22], [5.832, 9.149, 23.513], [5.825, 1.177, 23.709], [4.046, 2.162, 18.561], [9.328, 7.902, 25.096], [7.574, 5.314, 23.996], [10.897, 5.299, 21.766], [2.09, 0.487, 20.038], [4.074, 0.065, 23.992], [7.564, 3.946, 25.473], [2.331, 9.15, 23.508], [10.891, 0.974, 16.506], [5.821, 2.652, 25.098], [8.001, 5.556, 21.765], [0.57, -0.039, 21.942], [5.769, 6.155, 20.645], [9.315, 3.901, 23.515], [7.579, 6.754, 25.524], [2.321, 3.899, 23.512], [9.538, 7.185, 21.521], [0.567, 3.946, 25.469], [4.07, 3.95, 25.47], [6.514, 7.821, 21.348], [6.948, 2.206, 17.876], [5.574, 7.606, 14.513], [8.434, 8.312, 18.819], [9.106, 9.547, 15.532], [7.41, 9.752, 18.405], [9.481, 0.793, 14.723], [10.839, 6.548, 17.692], [5.302, 7.794, 16.775], [5.916, 1.072, 20.415], [0.636, 2.967, 16.457], [3.854, 8.473, 18.134], [2.426, 9.742, 17.372], [5.642, 2.528, 14.988], [1.778, 5.568, 18.801], [7.549, 7.58, 14.801], [1.481, 9.636, 14.754], [1.867, 6.864, 13.221], [5.698, 7.638, 12.546], [3.064, 1.757, 14.933], [5.246, -0.134, 14.428], [1.386, 2.492, 18.2], [2.165, 2.685, 13.401], [0.572, 2.583, 14.518], [3.014, 3.625, 18.39], [5.25, 5.712, 15.181], [7.622, 1.078, 14.161], [3.319, 4.095, 13.651], [2.59, 3.81, 20.306], [9.717, 0.795, 19.348], [2.622, 7.998, 19.866], [8.995, 8.878, 20.582], [5.759, 0.692, 18.438], [10.29, 4.61, 17.024], [8.26, 3.456, 17.578], [4.736, 10.31, 17.021], [7.369, 4.871, 16.895], [1.712, 7.84, 14.878], [5.922, 4.174, 20.375], [3.443, 10.368, 15.464]]}, "run_times": ["melt and quench of 2 cells with the learned potential PET-MAD, 64 runs (183 atoms): 2,606 to 5,944 s each on 4 vCPUs (AMD EPYC, Intel Xeon).", "r²SCAN relaxation, 127 runs (183 atoms): 111 to 763 s each on 16 vCPUs (AMD EPYC, Intel Xeon).", "HSE06 single point, 4 runs (183 atoms): 611 to 882 s each on 16 vCPUs (AMD EPYC, Intel Xeon)."]}